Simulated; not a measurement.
{"formula": "Y2PdTe", "space_group": "R-3m", "property": "optical response and colour of a metal", "method": {"name": "r²SCAN+rVV10", "program": "dft", "known_error": "In our tests on 21 metals, its reflectance near 633 nm missed the measured one by 4 percentage points in the median, but by 19 to 28 in copper, TiN and AuAl₂, and in an earlier test by 38 in VN."}, "notes": ["The spectrum is that of independent particles, without local fields or spin–orbit coupling. The free electrons' damping isn't calculated, but taken as 0.1 eV. The transitions between bands are smeared by 0.1 eV, and their lifetimes, which would smooth peaks and dips, are left out.", "A reflectance is a flat surface's at normal incidence, and the colour is that of its mirror reflection in daylight. They and ε are means over polarisations. The film is free-standing and has that mean ε, and the sunlight is AM1.5G. The sphere is far smaller than the wavelength, and a value for a range is a mean over photon energy. The dip is the lowest clear local minimum from 390 to 750 nm, and its place is only rough.", "The lowest plasmon is taken as the first energy at which ε₁ rises through zero with an ε₂ under 2, or under 5 if that zero is sharp. The strongest peak of energy loss can lie far higher."], "values": {"unscreened_plasma_energy_of_free_electrons_eV": 2.99, "least_unscreened_plasma_energy_over_polarisations_eV": 2.85, "polarisation_of_plasmon_and_onset": "along c", "lowest_plasmon_eV": 4.22, "interband_onset_eV": null, "width_of_clear_window_above_plasmon_eV": 0.0, "reflectance_percent": {"450 nm": 35, "550 nm": 26, "633 nm": 29, "650 nm": 31}, "permittivity_at_633_nm": {"ε1": 1.9, "ε2": 4.1}, "dip_in_reflectance": {"wavelength_nm": 590, "reflectance_percent": 22}, "interband_ε2": {"0.5 eV": 46, "0.75 eV": 29, "1 eV": 21, "1.25 eV": 18, "1.5 eV": 8.7, "2 eV": 3.8, "3 eV": 8.9, "5 eV": 9.6}, "colour_CIELAB": {"L*": 58, "a*": 3, "b*": -12, "C*": 12}, "sunlight_absorbed_by_an_opaque_piece_percent": 54, "daylight_through_a_10_nm_film_percent": 57, "width_of_hyperbolic_range_eV": 0.0, "absorption_of_a_small_sphere_in_water_um2_per_um3": {"400 to 700 nm": 15, "700 to 1350 nm": 12}, "mean_interband_ε2_from_800_to_2500_nm": 23}, "structure": {"cell": {"a": 4.123, "c": 21.792}, "sites": [["Y", "6c", 0, 0, 0.2614], ["Pd", "3a", 0, 0, 0], ["Te", "3b", 0, 0, 0.5]], "relaxed_in": "r²SCAN+rVV10", "starting_structure": "a calculated one from the Alexandria database"}, "ground_state": {"method": "r²SCAN+rVV10", "program": "dft", "energy_above_hull_meV_per_atom": 77, "magnetic_order": "none"}, "notes_on_the_results": {"notes": ["The free electrons' plasma energy is 2.99 eV (2.9 across c and 3.2 along c). The plasmon is given for light polarised along c, where the crystal conducts best. That polarisation's ε₁ first rises through zero at 0.93 eV, but with an ε₂ of 20 that is too damped to count as a plasmon. The lowest zero that is sharp, or has little loss, is the plasmon at 4.22 eV. By axis, the lowest plasmons are: none under 8 eV (a zero at 1.98 eV is too damped) across c and 4.22 eV (a zero at 0.93 eV is too damped) along c.", "Up to 8 eV, the mean ε₂ of the transitions between bands has local peaks of 13 at 3.6 eV and 9.6 at 5.0 eV. For light polarised along c, the ε₂ of the transitions between bands is already over 1 at 0.3 eV, the lowest energy that is looked at, so no onset is given. It is over 1 at the plasmon, so no clear window, in which it would stay under 1, opens there.", "At 633 nm, by axis, ε is −0.41 + 4.3i across c and 6.6 + 3.7i along c. Depending on the polarisation, it reflects 31% across c and 23% along c, a contrast of 8 points.", "Between 0.5 and 5 eV, a small sphere of it in water absorbs with its most prominent peak at 1.88 eV, where its cross-section for each volume is 25 μm² per μm³ and ε is −1.4 + 5.2i for the polarisation that absorbs most. By 5 eV that cross-section has risen further, to 46. The sphere's plasmon needs ε₁ near −3.5 and a small ε₂.", "From 1.64 eV to 1.98 eV, ε₁ is negative for one polarisation and positive for another, and that is the widest of several such stretches. But to count as hyperbolic it has to be larger in size than ε₂ in both, and no such range is 0.05 eV wide. Within that stretch it comes nearest at 1.72 eV, where ε is −3.3 + 6.7i across c and 1.9 + 3.7i along c."]}, "run_times": {"this_property": ["r²SCAN+rVV10 single point with independent-particle optics (4 atoms, 578 k-points, 289-point k-mesh for the optics, 74 bands, k·p interpolation between the k-points): 20 s on 4 vCPUs (AMD EPYC)."]}}